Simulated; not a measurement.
{"formula": "NdScO3", "space_group": "Pnma", "property": "the electronic and static permittivities, Born charges and optical vibrations at Γ", "method": {"name": "the dielectric response, starting from the crystal as relaxed in PBE+D3", "program": "our DFT code", "run_in": "PBE+D3", "as_run": ["Our DFT code calculated the response to a field and the vibrations at Γ by perturbation theory in PBE+D3, for the relaxed crystal."], "by_quantity": ["birefringence: PBE+D3, of the electrons alone, at long wavelengths; in size", "refractive index: PBE+D3, of the electrons alone, at long wavelengths"], "in_general": "Perturbation theory gives the electronic permittivity and, except in most magnets, the Born charges. Where it can't take the ground state's functional, another stands in. Harmonic vibrations give the ions' part. Against measurements, r²SCAN's electronic permittivity was typically 5% off (HSE06's 2%), at worst 31% high or 66% low, and the top frequency 3%. Across 120 crystals, r²SCAN's static permittivity was typically 4% off below 20, and 21% above. Our DFT code gives the electrons' response and force constants. A repeat uses VASP. Our own scripts take slopes where runs give only forces or Berry phases, impose symmetry and sum rules, find the modes, and apply Gonze and Lee's formulas.", "caveats": ["Our PAW files hold the 4f electrons of Nd in the core, as those of a trivalent ion, so its 4f moments and levels are left out unless a method treats that shell by name."]}, "notes": ["Our DFT code calculated the response to a field and the vibrations at Γ by perturbation theory in PBE+D3, for the relaxed crystal."], "values": {"electronic_permittivity": 4.9, "static_permittivity": 25.5, "refractive_index": 2.213, "birefringence": 0.061, "lowest_optical_vibration_at_Γ_in_cm⁻¹": 89, "highest_vibration_at_Γ_without_the_longitudinal_shift_in_cm⁻¹": 656, "highest_vibration_at_Γ_with_the_longitudinal_shift_in_cm⁻¹": 656}, "structure": {"cell": {"a": 5.799, "b": 8.017, "c": 5.572}, "sites": [["Nd", "4c", 0.0566, 0.25, 0.4843], ["Sc", "4a", 0, 0, 0], ["O", "4c", 0.4598, 0.25, 0.6094], ["O", "8d", 0.1998, 0.5576, 0.6985]], "relaxed_in": "PBE+D3", "starting_structure": "a measured one from the Crystallography Open Database"}, "notes_on_the_results": {"notes": ["Electronic permittivity ε∞, with the ions held: 4.95 along a, 4.74 along b and 5.01 along c, with a mean of 4.90. Well below the gap and above the vibrations, the mean gives a refractive index of 2.213, and the birefringence is 0.061.", "Born charges in e, as means over directions: Nd +3.98 (principal values +3.66, +3.94 and +4.36), Sc +4.05, O1 −2.70 (principal values −3.18, −2.92 and −2.00), O2 −2.67 (principal values −3.35, −2.49 and −2.17).", "Static permittivity, with the ions free and the cell held: 23.6 along a, 25.7 along b and 27.3 along c, with a mean of 25.5. Of the 20.6 that the ions add to the mean, 3.73 comes from the vibration at 167 cm⁻¹ (kinetic energy 55% O, 30% Nd and 15% Sc), 3.63 from that at 146 cm⁻¹ (65% O, 22% Nd and 13% Sc) and 2.00 from that at 193 cm⁻¹ (39% O, 35% Nd and 25% Sc). The lowest vibration that adds 0.1 or more is at 102 cm⁻¹ (82% Nd and 14% Sc), and adds 0.20. The polar vibrations' mean frequency, weighted by what each adds and taken over inverse squares, is 203 cm⁻¹.", "Optical vibrations at Γ, without the longitudinal shift, run from 89 to 656 cm⁻¹, and number 57. The lowest one's kinetic energy is 81% Nd and 14% O, and the highest one's 100% O. With the field that a long polar wave brings, the polar vibrations reach 647 cm⁻¹ at most, so the highest frequency is still the 656 of one that isn't polar."]}, "run_times": {"this_calculation": ["Our DFT code, PBE+D3 DFPT Γ-point phonons, permittivity and Born charges with their ground state (20 atoms, 36 k-points, 144-point k-mesh for the field's response in a reduced basis): 1.8 min on 16 vCPUs (AMD EPYC)."]}}